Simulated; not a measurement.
{"formula": "PrNi4Cd", "space_group": "F-43m", "property": "relaxed structure and formation energy", "method": {"name": "r²SCAN", "program": "our DFT code", "known_error": "On magnetic metals in our tests, it missed measured formation enthalpies by 0.08 eV per atom and volumes by 2% on average. Its competing phases and elements may have used one too. Put on one zero, their energies agreed within 0.13 meV per atom in nine of ten, but about one magnetic run in fifty ended in another state."}, "notes": ["A learned potential took the relaxation's first steps, and DFT finished it. No distortion of lower symmetry was looked for, except any that an order of spins or orbitals brings, so the crystal may be unstable against one.", "The hull is built from a list of measured and predicted phases of these elements, in the same method. Most of those were relaxed by a learned potential and then loosely by DFT, which in a few left the potential's cell as it was.", "The states at the Fermi level are averaged over about 0.1 eV.", "The formation energy is relative to double hcp Pr, ferromagnetic fcc Ni and hcp Cd.", "Our list of phases has no other structure of this formula, so none was compared.", "Pr is calculated as trivalent, with its 4f electrons held in the core, so their moment and levels are left out. Its PAW file is pslibrary's, regenerated with an added f projector that was set by agreement with VASP.", "Holding 4f in the core leaves false steps in formation energy from one lanthanide to the next. The energy above the hull mostly cancels these steps. A frozen 4f shell overstates the lanthanides' contraction. In our r²SCAN tests against measured cells, insulators' volumes were typically 2% too large with Pr or Nd and 1 to 2% too small with Dy to Tm, against 0.5% too large with Y, La or Lu."], "caution": "Some of these results are doubtful; see the notes after them.", "structure": {"cell": {"a": 7.092}, "sites": [["Pr", "4a", 0, 0, 0], ["Ni", "16e", 0.6232, 0.6232, 0.6232], ["Cd", "4c", 0.25, 0.25, 0.25]], "relaxed_in": "r²SCAN", "before_relaxation": {"source": "a calculated one from the Materials Project", "space_group": "F-43m", "cell": {"a": 7.092}, "sites": [["Pr", "4a", 0, 0, 0], ["Ni", "16e", 0.6235, 0.6235, 0.6235], ["Cd", "4c", 0.25, 0.25, 0.25]]}}, "values": {"formation_energy_eV_per_atom": -0.222, "energy_above_hull_meV_per_atom": 12, "band_gap_eV": 0.0, "states_at_fermi_level_per_eV_per_atom": 0.46, "unenhanced_sommerfeld_coefficient_mJ_per_K2_per_mol_of_atoms": 1.08, "density_g_per_cm3": 9.09, "volume_Å3_per_atom": 14.86, "magnetic_order_without_4f_moments": "ferromagnetic", "kind_of_order_is_decided_in_this_method": true, "net_moment_without_4f_moments_μB_per_formula_unit": 0.75, "dimensions_of_bonding": 3, "is_polar": false, "nearest_neighbours_Å": {"Ni–Ni": 2.47, "Ni–Cd": 2.94, "Pr–Ni": 2.94}, "neighbours": {"Pr": "12 Ni at 2.94 Å and 4 Cd at 3.07 Å", "Ni": "6 Ni (3 at 2.47 and 3 at 2.54 Å), 3 Cd at 2.94 Å and 3 Pr at 2.94 Å [icosahedron]", "Cd": "12 Ni at 2.94 Å and 4 Pr at 3.07 Å"}, "lowest_mixture_of_other_formulas": [{"formula": "PrNi5", "space_group": "P6/mmm", "share_of_atoms": 0.8, "formation_energy_eV_per_atom": -0.221, "structure_is_from": "the Materials Project"}, {"formula": "PrCd4", "space_group": "Pm-3m", "share_of_atoms": 0.143, "formation_energy_eV_per_atom": -0.322, "structure_is_by_analogy": true}, {"formula": "PrCd11", "space_group": "Pm-3m", "share_of_atoms": 0.057, "formation_energy_eV_per_atom": -0.192, "structure_is_from": "the Materials Project"}], "energy_above_that_mixture_meV_per_atom": 12}, "notes_on_the_results": {"notes": ["The relaxed crystal is itself among the listed phases, one from the Materials Project, and the Materials Project or the COD lists a sample in its space group.", "DFT often gives a metal weak moments, outside its 4f shells, that the real one lacks, so this one's may not be real."]}, "run_times": {"relaxation_and_ground_state": ["Our DFT code, r²SCAN single point, 8 runs: from 6 s (6 atoms, 5×5×5 k-mesh, spin-polarised) to 65 s (12 atoms, 256 k-points, spin-polarised, light settings) on 4 vCPUs (AMD EPYC), summing to 3.3 min.", "Our DFT code, r²SCAN single point, 2 runs (12 atoms, 256 k-points, spin-polarised, light settings): 21 to 36 s each on 16 vCPUs (AMD EPYC).", "Our DFT code, r²SCAN relaxation (6 atoms, 432 k-points, spin-polarised, 4 steps): 16 s on 4 vCPUs (AMD EPYC).", "Our DFT code, r²SCAN single point (12 atoms, 256 k-points, spin-polarised, light settings): 68 s on 4 vCPUs (AMD EPYC).", "Our DFT code, r²SCAN single point with band energies (6 atoms, 1,024 k-points, bands at 96 k-points, spin-polarised): 28 s on 4 vCPUs (AMD EPYC).", "Together these used 36 vCPU-minutes."]}}